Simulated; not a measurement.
{"material": "amorphous Ge₂₅Si₁₁Se₆₄", "nominal_atomic_percent": {"Ge": 25.0, "Se": 64.0, "Si": 11.0}, "how_its_cells_were_made": "A learned potential (a NEP) cooled 6 melts of about 100 atoms (starting temperature 1200 K) at 0.7 K/ps, under 0.3 GPa, and another, PET-MAD, annealed them. VASP, in r²SCAN+rVV10 without spin, then relaxed each glass's atoms and volume at 0 K. The melts were cooled under a load, which was chosen to bring six trial glasses near their measured densities. So fast a quench leaves more disorder than a real glass has, and the composition may really crystallise or unmix.", "cell": "Number 1 of 6. One cell's values scatter about the glass's.", "atoms_in_the_cell": {"Ge": 25, "Se": 64, "Si": 11}, "structure": {"method": "A learned potential's quench, last relaxed in r²SCAN+rVV10 by our DFT code.", "cubic_cell_side_angstrom": 14.65, "positions_angstrom": {"Ge": [[6.83, 2.21, 12.52], [7.49, 8.19, 5.5], [11.31, 14.19, 14.48], [0.78, 0.59, 2.7], [12.73, 1.66, 0.15], [0.77, 2.01, 9.46], [4.64, 12.15, 8.86], [3.99, 8.86, 5.58], [11.04, 2.35, 11.6], [1.43, 13.73, 9.46], [9.16, 7.98, 2.52], [7.5, 2.43, 6.89], [9.02, 6.84, 8.79], [11.39, 9.94, 9.57], [8.11, 4.42, 10.66], [10.67, 14.26, 5.88], [1.41, 10.17, 3.5], [1.17, 6.85, 1.71], [0.86, 3.76, 2.14], [12.04, 11.13, 13.07], [9.56, 10.97, 6.77], [9.0, 4.34, 2.55], [7.64, 0.88, 3.42], [4.22, 0.08, 1.75], [2.62, 10.19, 0.31]], "Se": [[0.75, 2.45, 4.14], [0.06, 6.6, 9.7], [5.92, 9.32, 6.91], [1.69, 0.65, 7.72], [6.67, 5.11, 2.13], [5.89, 0.51, 6.27], [1.71, 11.04, 12.71], [12.61, 3.36, 13.19], [9.19, 10.72, 9.12], [6.95, 8.55, 3.25], [4.82, 2.16, 2.73], [12.46, 8.94, 13.86], [11.61, 12.17, 6.44], [1.64, 7.93, 14.38], [3.63, 13.6, 10.57], [11.28, 7.68, 10.42], [2.79, 5.05, 1.96], [10.02, 6.28, 3.85], [10.59, 9.86, 2.4], [4.21, 6.32, 8.67], [10.7, 0.05, 12.19], [4.55, 3.54, 6.6], [7.04, 14.49, 12.57], [12.44, 5.88, 7.06], [11.95, 2.68, 2.25], [2.51, 3.49, 10.17], [13.5, 13.87, 2.74], [7.46, 6.65, 10.72], [12.53, 11.55, 10.82], [3.65, 12.49, 6.75], [5.22, 3.32, 13.83], [0.69, 7.93, 3.81], [6.4, 2.78, 10.26], [2.6, 13.81, 3.19], [4.04, 6.63, 4.84], [8.85, 3.51, 12.82], [7.87, 12.14, 5.57], [6.86, 12.85, 9.15], [0.6, 11.06, 1.53], [8.99, 7.58, 0.18], [9.25, 0.33, 7.7], [10.1, 14.14, 3.53], [12.35, 1.25, 5.71], [2.18, 8.94, 7.12], [9.71, 11.17, 13.58], [12.86, 9.44, 7.74], [8.12, 1.76, 1.08], [13.36, 3.05, 9.05], [9.78, 8.81, 5.8], [0.45, 11.62, 5.18], [13.88, 5.39, 1.73], [0.57, 11.64, 8.87], [0.79, 1.82, 0.61], [7.39, 5.92, 6.35], [5.55, 11.46, 12.96], [1.27, 4.58, 6.74], [13.34, 12.81, 14.0], [9.77, 4.44, 9.02], [6.01, 13.19, 1.52], [0.21, 0.33, 11.05], [8.59, 2.81, 4.67], [4.13, 10.13, 9.95], [3.51, 14.64, 14.12], [3.81, 10.27, 3.69]], "Si": [[12.81, 7.4, 8.72], [7.38, 13.73, 7.1], [3.63, 11.47, 11.74], [5.13, 5.77, 6.64], [10.42, 9.36, 0.17], [14.2, 4.97, 8.18], [12.04, 0.81, 3.47], [5.5, 13.54, 13.96], [6.3, 3.1, 1.2], [1.77, 11.16, 6.96], [3.06, 4.42, 8.16]]}}, "density": {"method": "The volume that VASP's r²SCAN+rVV10 gave after the learned potential's quench.", "known_error": "It was about 4% under the measured density in 32 chalcogenide glasses and films.", "g_per_cm3": 3.79}, "thermal_conductivity": {"method": "Calculated by the harmonic theory of Allen and Feldman, in r²SCAN+rVV10 without spin, by our plane-wave PAW DFT code. That relaxed the cell's atoms again at its volume, to 0.003 eV/Å, and found its force constants by perturbation theory, at 300 eV and Γ. They were interpolated to 4×4×4 wavevectors, with the long-ranged forces of the Born charges. A mode's diffusivity sums its couplings to the others by the heat flux, and we gave that sum's delta function a Gaussian's standard deviation of 0.44 meV, which is four spacings of the lower half of the modes. The modes have Bose–Einstein statistics, and the structure is frozen at every temperature. Anharmonicity, the long free paths of sound waves, any electrons' heat and a film's interfaces are left out.", "known_error": "It usually reads low, and it failed its check on changes. For about 35 chalcogenide glasses and films at room temperature, it gave a median of about 0.75 of the measured value, and 0.6 to 1.15 for eight in ten. Most bulk selenides read about 0.7, as did Ge₂Sb₂Te₅, the best-measured film, while one laboratory's films and two Te-rich glasses mostly read high. It followed the changes among bulk Ge–Ga–Se glasses, but among like tellurides it did worse than assuming none. Other temperatures are unchecked, and many such glasses soften or crystallise below 600 K.", "at_300_k_w_per_m_k": 0.147, "along_x_y_and_z_at_300_k_w_per_m_k": [0.133, 0.173, 0.134], "by_temperature_w_per_m_k": {"100 K": 0.13, "150 K": 0.139, "200 K": 0.143, "250 K": 0.145, "300 K": 0.147, "400 K": 0.148, "500 K": 0.149, "600 K": 0.149}}, "dielectric_response": {"method": "Perturbation theory in r²SCAN+rVV10 by our DFT code, on one shifted k-point, with the ions' part from the harmonic modes at Γ. One soft mode can dominate that part in a cell.", "known_error": "These weren't checked against measurements, and defect levels in a quenched cell's gap can inflate them. In 99 chalcogenide cells the electronic constant was a median 6% above that of a method in VASP, and the static one 9%.", "electronic_dielectric_constant": 5.65, "static_dielectric_constant": 8.46, "mean_born_charges_e": {"Ge": 2.25, "Se": -1.27, "Si": 2.29}}, "run_times": ["r²SCAN+rVV10 relaxation, perturbation theory with a field and Allen–Feldman sums in our DFT code (100 atoms): 817 s on 16 vCPUs (AMD EPYC)."]}